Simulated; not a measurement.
{"material": "amorphous SiO₂/largely crystalline HfO₂ with an oxide layer of 50% Al and 50% B", "family": "dipole layers between amorphous silica and largely crystalline hafnia", "design": {"dopant": "Al", "codopant": "B", "share": 50}, "added_cations_1e14_per_cm2": {"Al": 3.63, "B": 3.63}, "method": "Learned potentials made this structure. NEP89 quenched the two films, and PET-MAD relaxed them, and then, with every mass set to 25 u, melted the middle of the stack at 5000 K, held it at 3200 K for 4.5 ps, cooled it to 1400 K in 9 ps and then to 100 K, and relaxed it. r²SCAN at 500 eV (PAW, Γ point, dipole correction) then relaxed it for up to 12 steps, towards 0.12 eV/Å. Atoms tagged 0 stayed where the potentials put them, and those tagged 2 moved as one body. The undoped stacks' and crystalline oxides' values were calculated beforehand in the DFT code, with the same PAW files. A threshold shift is the vacuum step of a blank, which is the same stack with a layer of HfO₂, less this stack's.", "check_against_measurements": "This method missed its check: for six elements, differences between mean shifts were 0.32 V off, where 0.25 was allowed and predicting no change gives 0.44. That supports a large change's direction, and not its size. The other quantities are unchecked. Measured with Al alone, in other stacks: +40 mV for each 10¹⁴/cm² (Suarez-Segovia et al., IEEE Electron Device Letters), and +0.12 V for 0.56 nm of its oxide (Zheng et al., IEEE Transactions on Electron Devices, 2022). No measured shift was compared for B.", "limits": "There is no silicon channel, gate metal or fixed charge, and the layer was put at the interface by hand. The potentials have no explicit long-range electrostatics. PET-MAD's energies favour large dipoles more than r²SCAN's do, so it probably exaggerates differences between layers. The slab's free faces can set its gap. The melt's height is fixed by an assumed volume for each oxide, which the added thickness mostly repeats.", "note": "This is one small glass. Its step scatters from glass to glass by 0.6 to 1.2 V, depending on the layer, so only the mean of many is a prediction. A state's shares are as the DFT code divides it among the atoms, and another division would give other shares.", "zero_of_the_shifts": "The blank only adds HfO₂ to HfO₂, which should shift nothing, yet its vacuum step lies 0.26 ± 0.05 V from that of the stack with no layer, for an unknown cause. So the zero of these shifts is unsure by about that much, and those from the blank were mostly more negative than the measured ones.", "threshold_shift_of_all_cells_V": {"mean": 0.003, "standard_error": 0.094, "cells": 128, "mean_from_the_stack_with_no_layer": 0.268}, "r2SCAN": {"vacuum_step_hafnia_less_silica_eV": -1.017, "slab_gap_eV": 4.303, "highest_filled_state_shares": {"O": 0.94, "Si": 0.0, "Hf": 0.03, "Al": 0.0, "B": 0.03}, "lowest_empty_state_shares": {"O": 0.39, "Si": 0.0, "Hf": 0.61, "Al": 0.0, "B": 0.0}, "threshold_shift_V": 0.47, "largest_force_left_eV_per_angstrom": 0.06, "dopants": {"Al": {"effective_coordination_number": 4.04, "oxygen_bond_angstrom": 1.771, "share_of_its_oxygens_on_Si": 0.4, "share_of_its_oxygens_on_Hf": 0.4}, "B": {"effective_coordination_number": 2.91, "oxygen_bond_angstrom": 1.377, "share_of_its_oxygens_on_Si": 0.08, "share_of_its_oxygens_on_Hf": 0.58}}, "Si_O_Si_bridges": 45, "oxygens_on_one_Si": 6, "O_O_bonds": 0}, "structure_from_the_learned_potentials": {"cell_angstrom": [10.5, 10.5, 29.0], "elements": "O O Si Si O O O O O Si O O O Si Si Si O O Si O Si O O Si O Si O Si O O O O O O O Si Si O Si O Si Si Si O O O Si Si O Si O O O O Si O O Si O O O O O O Si O O O O O Si O Hf O O O O Hf Hf Hf O O O O O Hf O Hf O Hf O O O O Hf Hf O O Hf O O O Hf Hf Hf O O O O Hf O O Hf O O Hf Hf O O O O O O O O Hf O Hf O O O O Hf O O O Hf Hf O Hf O O Hf O Al Al O O B O O O O B O O B Al O B O Al O O", "tags": "01011100010100111110101100111011011000000010000101000001101110110101001122121222111121212111222212121112122211222112112212211112111212212221121211111111111111111111", "positions_angstrom": [[4.548, 9.423, 6.516], [9.807, 3.495, 9.587], [1.286, 8.733, 9.125], [0.589, 2.566, 9.999], [3.525, 1.797, 13.466], [3.43, 0.958, 10.883], [8.358, 1.677, 8.686], [8.595, 7.397, 7.98], [8.01, 4.345, 7.792], [4.359, 6.492, 10.53], [7.079, 8.586, 6.027], [0.297, 1.478, 11.16], [4.397, 6.359, 8.903], [4.321, 5.8, 7.407], [5.472, 8.761, 12.188], [3.34, 0.559, 12.481], [8.866, 8.62, 10.218], [8.952, 4.733, 12.794], [9.373, 5.991, 11.891], [0.946, 1.65, 8.669], [9.363, 7.315, 9.389], [2.76, 8.645, 8.438], [5.907, 1.346, 9.91], [5.236, 4.198, 12.153], [8.089, 6.135, 5.8], [7.242, 4.876, 6.447], [7.0, 9.362, 11.901], [4.388, 1.955, 10.05], [4.497, 9.938, 12.708], [6.336, 0.711, 5.544], [4.757, 8.031, 10.905], [2.912, 5.978, 11.066], [6.229, 2.314, 7.584], [7.116, 5.394, 14.485], [1.956, 4.239, 13.0], [0.662, 1.818, 7.058], [0.393, 9.435, 6.451], [3.767, 2.085, 8.518], [6.037, 2.273, 5.986], [2.039, 2.406, 6.482], [8.977, 3.139, 8.255], [6.831, 1.205, 8.584], [0.604, 10.466, 11.677], [0.237, 0.528, 6.152], [6.647, 10.227, 7.963], [4.456, 2.57, 5.845], [3.451, 2.866, 7.101], [8.531, 8.863, 11.774], [1.895, 8.942, 6.009], [1.749, 4.954, 11.596], [9.952, 2.892, 6.973], [6.951, 3.549, 5.475], [3.434, 4.455, 7.383], [9.718, 8.455, 5.857], [8.378, 7.651, 6.392], [4.505, 3.271, 11.02], [1.609, 3.738, 10.481], [3.227, 8.516, 6.864], [9.706, 9.856, 12.286], [0.47, 5.962, 11.809], [1.83, 10.472, 12.737], [3.613, 6.975, 6.536], [9.206, 5.049, 17.733], [5.45, 5.591, 11.345], [6.135, 9.835, 6.466], [8.866, 6.082, 10.343], [0.512, 7.299, 9.302], [8.647, 7.371, 12.63], [0.296, 9.447, 8.064], [5.799, 5.492, 6.841], [7.728, 4.088, 13.623], [1.209, 9.526, 10.499], [1.532, 0.13, 21.996], [5.367, 8.884, 21.516], [9.455, 7.073, 18.768], [0.163, 0.134, 23.468], [6.488, 9.008, 17.484], [9.369, 1.88, 23.096], [1.531, 7.13, 21.994], [9.369, 8.878, 23.098], [6.505, 5.109, 17.723], [9.195, 0.205, 19.636], [4.002, 10.458, 19.639], [3.953, 6.993, 19.598], [5.412, 7.133, 23.474], [5.523, 5.036, 15.996], [8.224, 0.13, 23.524], [5.295, 5.438, 19.396], [2.644, 1.88, 21.712], [0.046, 5.266, 19.43], [4.056, 3.733, 19.44], [6.519, 10.451, 19.729], [0.164, 7.133, 23.469], [8.223, 3.631, 23.523], [4.116, 8.879, 23.099], [6.78, 7.13, 22.001], [1.426, 5.405, 17.907], [0.116, 5.386, 21.511], [2.614, 10.368, 18.089], [7.892, 1.88, 21.712], [3.937, 5.35, 17.311], [1.27, 8.72, 17.959], [7.811, 3.615, 18.399], [1.531, 3.63, 21.995], [5.273, 8.784, 19.336], [8.223, 7.129, 23.525], [5.412, 0.132, 23.473], [7.892, 5.381, 21.711], [9.387, 6.955, 16.328], [4.917, 1.799, 19.455], [7.894, 8.88, 21.712], [5.412, 3.632, 23.475], [4.116, 5.38, 23.101], [0.167, 9.298, 15.1], [1.247, 0.184, 19.654], [4.116, 1.879, 23.101], [7.713, 0.367, 17.984], [2.534, 3.284, 15.697], [0.117, 8.884, 21.512], [5.366, 5.385, 21.517], [4.542, 4.391, 13.668], [0.163, 3.632, 23.467], [2.971, 3.631, 23.523], [8.088, 2.857, 14.602], [8.945, 2.017, 17.891], [10.378, 1.91, 19.36], [6.592, 3.86, 19.969], [6.781, 0.129, 22.001], [6.466, 7.14, 19.849], [9.286, 3.639, 19.819], [6.15, 3.181, 15.866], [2.972, 0.13, 23.523], [2.514, 7.115, 18.254], [0.116, 1.885, 21.51], [2.645, 8.88, 21.708], [3.795, 8.735, 17.782], [9.368, 5.38, 23.097], [6.78, 3.631, 22.001], [5.365, 1.886, 21.517], [2.624, 3.681, 17.975], [1.247, 7.065, 19.896], [2.97, 7.13, 23.522], [10.27, 9.0, 19.287], [2.644, 5.38, 21.71], [9.36, 8.665, 15.991], [3.08, 3.39, 13.981], [1.886, 0.229, 16.15], [6.682, 3.577, 12.507], [7.172, 2.269, 15.503], [0.252, 1.218, 14.89], [0.997, 2.371, 17.65], [5.956, 7.14, 15.952], [6.435, 2.03, 18.263], [6.63, 8.273, 16.357], [5.723, 7.662, 13.318], [3.502, 1.757, 17.941], [0.724, 0.0, 15.287], [1.369, 1.989, 15.97], [1.363, 3.621, 19.808], [9.276, 6.416, 17.53], [7.634, 8.554, 15.355], [7.008, 7.174, 14.305], [9.209, 9.498, 17.514], [7.331, 1.052, 16.033]]}, "structure_after_r2SCAN": {"cell_angstrom": [10.5, 10.5, 29.0], "elements": "O O Si Si O O O O O Si O O O Si Si Si O O Si O Si O O Si O Si O Si O O O O O O O Si Si O Si O Si Si Si O O O Si Si O Si O O O O Si O O Si O O O O O O Si O O O O O Si O Hf O O O O Hf Hf Hf O O O O O Hf O Hf O Hf O O O O Hf Hf O O Hf O O O Hf Hf Hf O O O O Hf O O Hf O O Hf Hf O O O O O O O O Hf O Hf O O O O Hf O O O Hf Hf O Hf O O Hf O Al Al O O B O O O O B O O B Al O B O Al O O", "tags": "01011100010100111110101100111011011000000010000101000001101110110101001122121222111121212111222212121112122211222112112212211112111212212221121211111111111111111111", "positions_angstrom": [[4.548, 9.423, 6.516], [9.817, 3.466, 9.596], [1.286, 8.733, 9.125], [0.616, 2.56, 10.004], [3.663, 1.708, 13.348], [3.51, 0.841, 10.83], [8.358, 1.677, 8.686], [8.595, 7.397, 7.98], [8.01, 4.345, 7.792], [4.482, 6.458, 10.511], [7.079, 8.586, 6.027], [0.392, 1.475, 11.194], [4.397, 6.359, 8.903], [4.321, 5.8, 7.407], [5.605, 8.662, 12.191], [3.466, 0.437, 12.421], [8.9, 8.587, 10.221], [9.192, 4.512, 12.493], [9.528, 5.892, 11.763], [0.946, 1.65, 8.669], [9.381, 7.304, 9.362], [2.76, 8.645, 8.438], [5.932, 1.328, 9.913], [5.416, 4.111, 11.988], [8.089, 6.135, 5.8], [7.242, 4.876, 6.447], [7.115, 9.317, 11.948], [4.407, 1.904, 10.019], [4.612, 9.824, 12.706], [6.336, 0.711, 5.544], [4.905, 7.984, 10.876], [3.06, 5.95, 11.09], [6.229, 2.314, 7.584], [7.407, 5.163, 14.152], [2.122, 4.217, 12.95], [0.662, 1.818, 7.058], [0.393, 9.435, 6.451], [3.767, 2.085, 8.518], [6.037, 2.273, 5.986], [2.039, 2.406, 6.482], [8.977, 3.139, 8.255], [6.831, 1.205, 8.584], [0.685, 10.453, 11.69], [0.237, 0.528, 6.152], [6.647, 10.227, 7.963], [4.456, 2.57, 5.845], [3.451, 2.866, 7.101], [8.631, 8.818, 11.781], [1.895, 8.942, 6.009], [1.877, 4.937, 11.558], [9.952, 2.892, 6.973], [6.951, 3.549, 5.475], [3.434, 4.455, 7.383], [9.718, 8.455, 5.857], [8.378, 7.651, 6.392], [4.506, 3.233, 10.962], [1.652, 3.738, 10.442], [3.227, 8.516, 6.864], [9.8, 9.804, 12.292], [0.618, 5.979, 11.748], [1.96, 10.361, 12.688], [3.613, 6.975, 6.536], [9.653, 4.768, 17.359], [5.621, 5.508, 11.194], [6.135, 9.835, 6.466], [8.939, 6.026, 10.262], [0.512, 7.299, 9.302], [8.753, 7.24, 12.568], [0.296, 9.447, 8.064], [5.799, 5.492, 6.841], [7.972, 3.84, 13.299], [1.228, 9.53, 10.482], [2.005, -0.148, 21.624], [5.839, 8.606, 21.145], [9.925, 6.795, 18.373], [0.636, -0.144, 23.097], [6.928, 8.768, 17.178], [9.842, 1.602, 22.724], [2.004, 6.852, 21.623], [9.842, 8.6, 22.727], [6.95, 4.796, 17.354], [9.643, -0.09, 19.287], [4.443, 10.172, 19.275], [4.415, 6.728, 19.251], [5.884, 6.855, 23.103], [5.898, 4.78, 15.68], [8.696, -0.148, 23.153], [5.764, 5.161, 19.036], [3.116, 1.602, 21.34], [0.494, 4.996, 19.064], [4.536, 3.444, 19.092], [6.965, 10.198, 19.38], [0.637, 6.855, 23.098], [8.696, 3.352, 23.151], [4.589, 8.601, 22.728], [7.253, 6.852, 21.629], [1.867, 5.127, 17.566], [0.589, 5.108, 21.14], [3.071, 10.093, 17.716], [8.364, 1.602, 21.341], [4.362, 5.113, 17.014], [1.734, 8.439, 17.568], [8.278, 3.332, 18.031], [2.004, 3.352, 21.624], [5.718, 8.508, 18.983], [8.696, 6.851, 23.154], [5.885, -0.146, 23.102], [8.365, 5.103, 21.34], [9.796, 6.667, 15.935], [5.377, 1.504, 19.089], [8.367, 8.601, 21.341], [5.885, 3.354, 23.103], [4.588, 5.102, 22.729], [0.586, 9.026, 14.772], [1.704, -0.117, 19.29], [4.589, 1.601, 22.73], [8.154, 0.096, 17.627], [2.824, 3.11, 15.503], [0.59, 8.606, 21.141], [5.838, 5.107, 21.146], [4.789, 4.289, 13.524], [0.636, 3.353, 23.096], [3.444, 3.353, 23.151], [8.387, 2.578, 14.199], [9.398, 1.727, 17.526], [10.803, 1.602, 19.027], [7.076, 3.601, 19.603], [7.254, -0.149, 21.63], [6.932, 6.86, 19.473], [9.751, 3.359, 19.45], [6.481, 2.902, 15.492], [3.444, -0.148, 23.152], [2.988, 6.83, 17.893], [0.589, 1.607, 21.138], [3.118, 8.602, 21.337], [4.256, 8.462, 17.417], [9.84, 5.102, 22.726], [7.253, 3.352, 21.629], [5.838, 1.607, 21.145], [3.054, 3.391, 17.689], [1.701, 6.803, 19.525], [3.443, 6.852, 23.15], [10.748, 8.712, 18.911], [3.116, 5.102, 21.339], [9.769, 8.38, 15.638], [3.3, 3.328, 13.814], [2.326, -0.021, 15.763], [6.853, 3.416, 12.211], [7.504, 1.987, 15.144], [0.544, 0.962, 14.705], [1.458, 2.017, 17.384], [6.388, 6.874, 15.713], [6.889, 1.761, 17.906], [7.057, 8.015, 16.067], [5.903, 7.496, 13.233], [3.972, 1.477, 17.574], [1.106, -0.258, 14.986], [1.752, 1.718, 15.688], [1.827, 3.36, 19.464], [9.722, 6.131, 17.144], [8.024, 8.313, 15.048], [7.341, 6.961, 14.0], [9.651, 9.21, 17.162], [7.708, 0.78, 15.675]]}, "run_times": ["melt and quench of 2 cells with the learned potential PET-MAD, 64 runs (164 atoms): 2,103 to 6,297 s each on 4 vCPUs (AMD EPYC, Intel Xeon).", "r²SCAN relaxation, 128 runs (164 atoms): 118 to 925 s each on 16 vCPUs (AMD EPYC, Intel Xeon).", "HSE06 single point, 4 runs (164 atoms): 369 to 558 s each on 16 vCPUs (AMD EPYC)."]}